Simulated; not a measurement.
{"formula": "LuCd2", "space_group": "P6/mmm", "property": "orbital make-up of the electronic states", "method": {"name": "r²SCAN, with Löwdin's projections of the states", "program": "our DFT code", "known_error": "In our tests on 61 crystals, our DFT code and VASP agreed within 0.05 eV on a centre and 1 point on a share nine times in ten, but another choice of orbitals often changes a share by 10 to 60% of itself, and typically moves a centre by 0.1 eV, or by 0.3 for an early metal's d and 0.7 for a metal's p."}, "notes": ["Our DFT code projects the states on free atoms' orbitals, made orthogonal by Löwdin's method, and our own script averages over energy, so counts and shares are approximate.", "A shell's centre is the mean energy of the middle 80% of its filled states, over all its element's atoms, and its marks are the means around their 10% and 90% points. Its count includes its share of the bonds, so a formally empty shell has one too.", "In our tests against measurement (in arXiv:1505.05245 and arXiv:2007.11150), r²SCAN put the d states of Zn and Cd 1.6 to 3.2 eV too high.", "Energies are from the Fermi level, and states are counted down to −12 eV, or −17 for Lu 5d and Cd 4d. A shell may have gaps between its marks, so its centre is a mean and needn't be a level. Weight in a distant band can pull a mark far out, and the centre too.", "Densities of states are of both spins, and are converged to about 5%, except beside narrow peaks and in dips. Those at the Fermi level are averaged over about 0.1 eV, so beside a steep edge they take in its tail.", "The rest of the states lies in shells that aren't named, such as most elements' outer s, or in no orbital, as between the atoms. Most metals' empty p shells aren't projected on, so their neighbours' counts and shares take in part of that weight.", "The d shell of Lu is wide enough to take in part of the neighbours' states, so its weight in the filled states and at the Fermi level can be too high.", "r²SCAN puts Lu's filled 4f levels too high, so their centre is too shallow.", "These states are calculated without spin–orbit coupling, which would split Lu 4f."], "values": {"filled_shells": {"Lu 5d": {"electrons_per_atom": 2.7, "centre_eV": -1.93, "lower_mark_eV": -5.8, "upper_mark_eV": -0.2}, "Lu 4f": {"electrons_per_atom": 14.0, "centre_eV": -5.61, "lower_mark_eV": -5.6, "upper_mark_eV": -5.6}, "Cd 4d": {"electrons_per_atom": 9.9, "centre_eV": -9.13, "lower_mark_eV": -9.7, "upper_mark_eV": -8.6}}, "states_at_the_fermi_level_per_eV_per_atom": 0.57, "mean_states_per_eV_per_atom_in_ranges_from_the_fermi_level": {"−1.5 to 0 eV": 0.55, "−0.3 to 0 eV": 0.55, "0 to 0.3 eV": 0.64, "0 to 1.5 eV": 0.48}, "shares_at_the_fermi_level_percent": {"Lu 5d": 68, "Cd 4d": 2, "the rest": 30}, "states_at_the_fermi_level_per_eV_per_atom_of_its_element": {"Lu 5d": 1.17, "Lu 4f": 0.001, "Cd 4d": 0.016}}, "structure": {"cell": {"a": 4.876, "c": 3.359}, "sites": [["Lu", "1a", 0, 0, 0], ["Cd", "2d", "1/3", "2/3", 0.5]], "relaxed_in": "r²SCAN", "starting_structure": "a calculated one from the Materials Project"}, "ground_state": {"method": "r²SCAN", "program": "our DFT code", "energy_above_hull_meV_per_atom": 0, "magnetic_order": "none"}, "notes_on_the_results": {"notes": ["Within 1.5 eV of the Fermi level the density of states, per eV and atom and averaged over about 0.1 eV, is highest (0.71) at +0.30 eV. It stays above half of that from −1.63 to +1.13 eV, which reaches beyond those 1.5 eV. Within 1.5 eV of the Fermi level it is lowest (0.25) at the upper end of that range."]}, "run_times": {"this_property": ["Our DFT code, r²SCAN single point with density of states (3 atoms, 891 k-points, 5,120-point k-mesh for the density of states): 18 s on 4 vCPUs (Intel Xeon)."]}}